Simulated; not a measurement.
{"material": "amorphous Sc₀.₉Ta₀.₁O₁.₆ on GaN", "family": "amorphous insulators on GaN and silicon carbide", "design": {"channel": "GaN", "host": "Sc", "guest": "Ta", "share": 0.1, "nitrogen": 0}, "what": "one periodic stack of amorphous Sc₀.₉Ta₀.₁O₁.₆ and GaN(0001), with two interfaces", "formula": "Ga120Sc38Ta4H18N120O76", "method": "Quenched from the melt with the learned potential PET-MAD, and partly relaxed in r²SCAN with the channel's inner planes held. The barriers use this stack's line-up, HSE06 edges for the channel, and dielectric-dependent PBE0 edges for the vibrating glass. The channel is two mirrored halves, whose backs are capped with hydrogen and face each other across a gap.", "check_against_measurements": {"summary": "Barriers for holes were compared with 18 photoemission values from three groups, mostly of simple oxides on GaN. A change of insulator within one group's values was 0.63 eV off, against 1.03 eV for predicting no change, but among the metal oxides alone it was hardly better than predicting no change. Barriers for electrons failed the same check (1.6 eV off, no better than no change), and oxynitrides, the interface's own dipole and the other properties are unchecked.", "properties": {"barrier for holes": {"bar": "missed, with an error in a change of 0.63 eV, where 0.5 was allowed and predicting no change gives 1.03", "least_change_taken_as_resolved": "0.65 eV"}}, "failed": {"barrier for electrons": "an error in a change of 1.63 eV, against a bar of 0.50 and 1.60 for predicting no change"}}, "known_limit": "Against 12 measured cases on GaN and SiC, ten of this method's conduction edges were within about 0.8 eV, as often high as low. MgO's was about 3 eV too low, and that of an oxide of Al and Ti 1.5 eV too high. So a change in the barrier for electrons between insulators was no better than predicting none.", "caveats": ["By our own rule, a cell is partly crystallised if its cations' strongest Bragg peak is over half a perfect crystal's. Glassy ones have 0.15 to 0.4 of it, and some lie between.", "The hybrid's gaps of these glasses can miss those of real films by about 2 eV either way. Silica's is 9.9 eV against a measured 8.9 (Afanas'ev and Stesmans, 2000), and MgO's barriers on GaN are 2.3 eV for holes and 0.1 for electrons, against a measured 1.2 and 2.8 (Supardan and colleagues, 2019)."], "quench_ps": 13.8, "partly_crystallised": false, "strongest_bragg_peak_of_the_cations": 0.33, "barriers_ev": {"electrons": 1.747, "holes": 0.851}, "r2scan_gap_at_one_k_point_ev": 2.153, "largest_force_left_ev_angstrom": 0.063, "structure_from_learned_potential": {"lattice_angstrom": [[9.567, 5.524, 0.0], [-9.567, 5.524, 0.0], [0.0, 0.0, 47.396]], "sites_fractional": [["Ga", 0.0061, 0.5058, 0.5918], ["Ga", 0.1681, 0.8361, 0.5925], ["Ga", 0.0057, 0.0022, 0.5925], ["Ga", 0.167, 0.3351, 0.5936], ["Ga", 0.3345, 0.6679, 0.5933], ["Ga", 0.3373, 0.1707, 0.5929], ["Ga", 0.5011, 0.502, 0.5915], ["Ga", 0.6664, 0.8337, 0.5904], ["Ga", 0.5016, 0.0022, 0.5924], ["Ga", 0.6696, 0.3372, 0.5915], ["Ga", 0.8367, 0.6709, 0.5935], ["Ga", 0.8375, 0.1724, 0.59], ["N", 0.1712, 0.6716, 0.5789], ["N", 0.3344, 0.0023, 0.5789], ["N", 0.1702, 0.1698, 0.5793], ["N", 0.3351, 0.5025, 0.5788], ["N", 0.4999, 0.8343, 0.5785], ["N", 0.5031, 0.3368, 0.5785], ["N", 0.6686, 0.6677, 0.5786], ["N", 0.8363, 0.0021, 0.5789], ["N", 0.6674, 0.1689, 0.5785], ["N", 0.8371, 0.5048, 0.579], ["N", 0.0024, 0.8351, 0.5786], ["N", 0.0041, 0.3386, 0.5779], ["Ga", 0.1676, 0.6676, 0.5374], ["Ga", 0.3332, 0.0002, 0.5376], ["Ga", 0.1674, 0.1674, 0.5378], ["Ga", 0.3333, 0.5004, 0.5376], ["Ga", 0.4993, 0.8331, 0.5373], ["Ga", 0.5001, 0.3336, 0.5372], ["Ga", 0.6671, 0.6664, 0.5372], ["Ga", 0.8341, 0.0001, 0.5372], ["Ga", 0.6662, 0.1667, 0.5371], ["Ga", 0.8341, 0.501, 0.5375], ["Ga", 0.0003, 0.8333, 0.5375], ["Ga", 0.0014, 0.3346, 0.537], ["N", 0.0, 0.5, 0.5237], ["N", 0.1667, 0.8333, 0.5237], ["N", 0.0, 0.0, 0.5237], ["N", 0.1667, 0.3333, 0.5237], ["N", 0.3333, 0.6667, 0.5237], ["N", 0.3333, 0.1667, 0.5237], ["N", 0.5, 0.5, 0.5237], ["N", 0.6667, 0.8333, 0.5237], ["N", 0.5, 0.0, 0.5237], ["N", 0.6667, 0.3333, 0.5237], ["N", 0.8333, 0.6667, 0.5237], ["N", 0.8333, 0.1667, 0.5237], ["Ga", 0.0, 0.5, 0.4824], ["Ga", 0.1667, 0.8333, 0.4824], ["Ga", 0.0, 0.0, 0.4824], ["Ga", 0.1667, 0.3333, 0.4824], ["Ga", 0.3333, 0.6667, 0.4824], ["Ga", 0.3333, 0.1667, 0.4824], ["Ga", 0.5, 0.5, 0.4824], ["Ga", 0.6667, 0.8333, 0.4824], ["Ga", 0.5, 0.0, 0.4824], ["Ga", 0.6667, 0.3333, 0.4824], ["Ga", 0.8333, 0.6667, 0.4824], ["Ga", 0.8333, 0.1667, 0.4824], ["N", 0.1667, 0.6667, 0.4689], ["N", 0.3333, 1.0, 0.4689], ["N", 0.1667, 0.1667, 0.4689], ["N", 0.3333, 0.5, 0.4689], ["N", 0.5, 0.8333, 0.4689], ["N", 0.5, 0.3333, 0.4689], ["N", 0.6667, 0.6667, 0.4689], ["N", 0.8333, 1.0, 0.4689], ["N", 0.6667, 0.1667, 0.4689], ["N", 0.8333, 0.5, 0.4689], ["N", 0.0, 0.8333, 0.4689], ["N", 1.0, 0.3333, 0.4689], ["Ga", 0.1667, 0.6667, 0.4276], ["Ga", 0.3333, 1.0, 0.4276], ["Ga", 0.1667, 0.1667, 0.4276], ["Ga", 0.3333, 0.5, 0.4276], ["Ga", 0.5, 0.8333, 0.4276], ["Ga", 0.5, 0.3333, 0.4276], ["Ga", 0.6667, 0.6667, 0.4276], ["Ga", 0.8333, 1.0, 0.4276], ["Ga", 0.6667, 0.1667, 0.4276], ["Ga", 0.8333, 0.5, 0.4276], ["Ga", 0.0, 0.8333, 0.4276], ["Ga", 1.0, 0.3333, 0.4276], ["N", 0.0, 0.5, 0.4141], ["N", 0.1667, 0.8333, 0.4141], ["N", 0.0, 0.0, 0.4141], ["N", 0.1667, 0.3333, 0.4141], ["N", 0.3333, 0.6667, 0.4141], ["N", 0.3333, 0.1667, 0.4141], ["N", 0.5, 0.5, 0.4141], ["N", 0.6667, 0.8333, 0.4141], ["N", 0.5, 0.0, 0.4141], ["N", 0.6667, 0.3333, 0.4141], ["N", 0.8333, 0.6667, 0.4141], ["N", 0.8333, 0.1667, 0.4141], ["Ga", 0.0, 0.5, 0.3728], ["Ga", 0.1667, 0.8333, 0.3728], ["Ga", 0.0, 0.0, 0.3728], ["Ga", 0.1667, 0.3333, 0.3728], ["Ga", 0.3333, 0.6667, 0.3728], ["Ga", 0.3333, 0.1667, 0.3728], ["Ga", 0.5, 0.5, 0.3728], ["Ga", 0.6667, 0.8333, 0.3728], ["Ga", 0.5, 0.0, 0.3728], ["Ga", 0.6667, 0.3333, 0.3728], ["Ga", 0.8333, 0.6667, 0.3728], ["Ga", 0.8333, 0.1667, 0.3728], ["N", 0.1667, 0.6667, 0.3593], ["N", 0.3333, 1.0, 0.3593], ["N", 0.1667, 0.1667, 0.3593], ["N", 0.3333, 0.5, 0.3593], ["N", 0.5, 0.8333, 0.3593], ["N", 0.5, 0.3333, 0.3593], ["N", 0.6667, 0.6667, 0.3593], ["N", 0.8333, 1.0, 0.3593], ["N", 0.6667, 0.1667, 0.3593], ["N", 0.8333, 0.5, 0.3593], ["N", 0.0, 0.8333, 0.3593], ["N", 1.0, 0.3333, 0.3593], ["H", 0.3333, 1.0, 0.3378], ["H", 0.1667, 0.1667, 0.3378], ["H", 0.3333, 0.5, 0.3378], ["H", 0.5, 0.8333, 0.3378], ["H", 0.6667, 0.6667, 0.3378], ["H", 0.6667, 0.1667, 0.3378], ["H", 0.8333, 0.5, 0.3378], ["H", 0.0, 0.8333, 0.3378], ["H", 1.0, 0.3333, 0.3378], ["Ga", 0.0054, 0.5024, 0.0004], ["Ga", 0.1717, 0.836, 0.0003], ["Ga", 0.0065, 0.0036, 0.9986], ["Ga", 0.1719, 0.3356, 0.9994], ["Ga", 0.3381, 0.6682, 1.0], ["Ga", 0.3369, 0.1677, 0.9997], ["Ga", 0.5036, 0.5001, 0.0009], ["Ga", 0.6704, 0.8369, 0.0021], ["Ga", 0.5033, 0.0025, 0.0011], ["Ga", 0.673, 0.3369, 0.0003], ["Ga", 0.839, 0.669, 0.0007], ["Ga", 0.8426, 0.1738, 0.0008], ["N", 0.171, 0.6689, 0.0137], ["N", 0.337, 0.0029, 0.0139], ["N", 0.1717, 0.1695, 0.0132], ["N", 0.3374, 0.5009, 0.0137], ["N", 0.5022, 0.8351, 0.0142], ["N", 0.5034, 0.3334, 0.0136], ["N", 0.6709, 0.6683, 0.0136], ["N", 0.8403, 0.0045, 0.0133], ["N", 0.6726, 0.1698, 0.0136], ["N", 0.8394, 0.5034, 0.014], ["N", 0.0043, 0.8364, 0.0133], ["N", 0.0076, 0.3378, 0.0138], ["Ga", 0.1672, 0.667, 0.0547], ["Ga", 0.3336, 0.0005, 0.0549], ["Ga", 0.1673, 0.167, 0.0544], ["Ga", 0.3335, 0.4999, 0.0547], ["Ga", 0.4997, 0.8332, 0.0551], ["Ga", 0.5001, 0.3329, 0.0547], ["Ga", 0.6672, 0.6665, 0.055], ["Ga", 0.8351, 0.001, 0.0547], ["Ga", 0.6676, 0.1672, 0.0548], ["Ga", 0.8343, 0.5005, 0.0549], ["Ga", 0.0007, 0.8341, 0.0546], ["Ga", 0.0014, 0.3342, 0.0549], ["N", 0.0, 0.5, 0.0683], ["N", 0.1667, 0.8333, 0.0683], ["N", 0.0, 0.0, 0.0683], ["N", 0.1667, 0.3333, 0.0683], ["N", 0.3333, 0.6667, 0.0683], ["N", 0.3333, 0.1667, 0.0683], ["N", 0.5, 0.5, 0.0683], ["N", 0.6667, 0.8333, 0.0683], ["N", 0.5, 0.0, 0.0683], ["N", 0.6667, 0.3333, 0.0683], ["N", 0.8333, 0.6667, 0.0683], ["N", 0.8333, 0.1667, 0.0683], ["Ga", 0.0, 0.5, 0.1096], ["Ga", 0.1667, 0.8333, 0.1096], ["Ga", 0.0, 0.0, 0.1096], ["Ga", 0.1667, 0.3333, 0.1096], ["Ga", 0.3333, 0.6667, 0.1096], ["Ga", 0.3333, 0.1667, 0.1096], ["Ga", 0.5, 0.5, 0.1096], ["Ga", 0.6667, 0.8333, 0.1096], ["Ga", 0.5, 0.0, 0.1096], ["Ga", 0.6667, 0.3333, 0.1096], ["Ga", 0.8333, 0.6667, 0.1096], ["Ga", 0.8333, 0.1667, 0.1096], ["N", 0.1667, 0.6667, 0.1231], ["N", 0.3333, 1.0, 0.1231], ["N", 0.1667, 0.1667, 0.1231], ["N", 0.3333, 0.5, 0.1231], ["N", 0.5, 0.8333, 0.1231], ["N", 0.5, 0.3333, 0.1231], ["N", 0.6667, 0.6667, 0.1231], ["N", 0.8333, 1.0, 0.1231], ["N", 0.6667, 0.1667, 0.1231], ["N", 0.8333, 0.5, 0.1231], ["N", 0.0, 0.8333, 0.1231], ["N", 1.0, 0.3333, 0.1231], ["Ga", 0.1667, 0.6667, 0.1644], ["Ga", 0.3333, 1.0, 0.1644], ["Ga", 0.1667, 0.1667, 0.1644], ["Ga", 0.3333, 0.5, 0.1644], ["Ga", 0.5, 0.8333, 0.1644], ["Ga", 0.5, 0.3333, 0.1644], ["Ga", 0.6667, 0.6667, 0.1644], ["Ga", 0.8333, 1.0, 0.1644], ["Ga", 0.6667, 0.1667, 0.1644], ["Ga", 0.8333, 0.5, 0.1644], ["Ga", 0.0, 0.8333, 0.1644], ["Ga", 1.0, 0.3333, 0.1644], ["N", 0.0, 0.5, 0.1779], ["N", 0.1667, 0.8333, 0.1779], ["N", 0.0, 0.0, 0.1779], ["N", 0.1667, 0.3333, 0.1779], ["N", 0.3333, 0.6667, 0.1779], ["N", 0.3333, 0.1667, 0.1779], ["N", 0.5, 0.5, 0.1779], ["N", 0.6667, 0.8333, 0.1779], ["N", 0.5, 0.0, 0.1779], ["N", 0.6667, 0.3333, 0.1779], ["N", 0.8333, 0.6667, 0.1779], ["N", 0.8333, 0.1667, 0.1779], ["Ga", 0.0, 0.5, 0.2192], ["Ga", 0.1667, 0.8333, 0.2192], ["Ga", 0.0, 0.0, 0.2192], ["Ga", 0.1667, 0.3333, 0.2192], ["Ga", 0.3333, 0.6667, 0.2192], ["Ga", 0.3333, 0.1667, 0.2192], ["Ga", 0.5, 0.5, 0.2192], ["Ga", 0.6667, 0.8333, 0.2192], ["Ga", 0.5, 0.0, 0.2192], ["Ga", 0.6667, 0.3333, 0.2192], ["Ga", 0.8333, 0.6667, 0.2192], ["Ga", 0.8333, 0.1667, 0.2192], ["N", 0.1667, 0.6667, 0.2327], ["N", 0.3333, 1.0, 0.2327], ["N", 0.1667, 0.1667, 0.2327], ["N", 0.3333, 0.5, 0.2327], ["N", 0.5, 0.8333, 0.2327], ["N", 0.5, 0.3333, 0.2327], ["N", 0.6667, 0.6667, 0.2327], ["N", 0.8333, 1.0, 0.2327], ["N", 0.6667, 0.1667, 0.2327], ["N", 0.8333, 0.5, 0.2327], ["N", 0.0, 0.8333, 0.2327], ["N", 1.0, 0.3333, 0.2327], ["H", 0.3333, 1.0, 0.2542], ["H", 0.1667, 0.1667, 0.2542], ["H", 0.3333, 0.5, 0.2542], ["H", 0.5, 0.8333, 0.2542], ["H", 0.6667, 0.6667, 0.2542], ["H", 0.6667, 0.1667, 0.2542], ["H", 0.8333, 0.5, 0.2542], ["H", 0.0, 0.8333, 0.2542], ["H", 1.0, 0.3333, 0.2542], ["O", 0.1615, 0.8363, 0.6327], ["Sc", 0.6717, 0.6735, 0.6543], ["O", 0.8603, 0.448, 0.8577], ["O", 0.8408, 0.6747, 0.9608], ["O", 0.3089, 0.7751, 0.7463], ["O", 0.9708, 0.4416, 0.8123], ["O", 0.3602, 0.3451, 0.9158], ["O", 0.6827, 0.346, 0.6312], ["O", 0.6499, 0.5217, 0.7404], ["O", 0.1729, 0.5542, 0.6919], ["O", 0.4507, 0.9492, 0.7918], ["O", 0.8146, 0.8197, 0.9144], ["O", 0.83, 0.5966, 0.814], ["Sc", 0.1736, 0.1658, 0.9326], ["O", 0.6727, 0.744, 0.8054], ["Sc", 0.995, 0.8445, 0.9341], ["O", 0.6142, 0.873, 0.7641], ["O", 0.6631, 0.8367, 0.6305], ["Sc", 0.8346, 0.0095, 0.6462], ["O", 0.9919, 0.6728, 0.6823], ["O", 0.1703, 0.3317, 0.9598], ["Sc", 0.1855, 0.6769, 0.9372], ["O", 0.798, 0.1075, 0.7271], ["O", 0.5143, 0.1506, 0.9087], ["Sc", 0.9251, 0.5288, 0.7762], ["Sc", 0.4984, 0.9563, 0.7501], ["Sc", 0.317, 0.1716, 0.7002], ["Ta", 0.517, 0.0155, 0.8788], ["O", 0.3321, 0.829, 0.6758], ["O", 0.6489, 0.1693, 0.8579], ["O", 0.8265, 0.3394, 0.6894], ["Sc", 0.516, 0.3311, 0.9383], ["Sc", 0.6003, 0.8994, 0.8047], ["O", 0.5326, 0.8608, 0.8597], ["Sc", 0.7989, 0.2142, 0.7609], ["O", 0.7061, 0.0173, 0.6745], ["O", 0.5342, 0.9038, 0.7118], ["Sc", 0.8204, 0.6625, 0.7124], ["O", 0.9593, 0.4011, 0.75], ["Sc", 0.0048, 0.8477, 0.6579], ["O", 0.3626, 0.3502, 0.6805], ["Sc", 0.6926, 0.3512, 0.8802], ["O", 0.6715, 0.845, 0.9631], ["Sc", 0.1697, 0.8318, 0.8818], ["O", 0.9329, 0.6147, 0.738], ["O", 0.9978, 0.9956, 0.6317], ["Sc", 0.5675, 0.3438, 0.7609], ["Sc", 0.3258, 0.4869, 0.653], ["O", 0.1858, 0.839, 0.9615], ["Sc", 0.2839, 0.7599, 0.7878], ["O", 0.7719, 0.7882, 0.7347], ["Sc", 0.6789, 0.0148, 0.945], ["O", 0.5116, 0.0094, 0.9622], ["O", 0.4899, 0.6657, 0.6787], ["Sc", 0.7282, 0.9169, 0.7123], ["O", 0.1636, 0.494, 0.9189], ["O", 0.1772, 0.3502, 0.6316], ["O", 0.3245, 0.8415, 0.9116], ["O", 0.5251, 0.6488, 0.9118], ["Sc", 0.6671, 0.8143, 0.8867], ["O", 0.8487, 0.1833, 0.6293], ["O", 0.0041, 0.4972, 0.9609], ["O", 0.3719, 0.1772, 0.6313], ["Sc", 0.3607, 0.7022, 0.7115], ["Sc", 0.8468, 0.509, 0.9366], ["O", 0.7316, 0.346, 0.7845], ["Sc", 0.4892, 0.4827, 0.7121], ["O", 0.332, 0.664, 0.633], ["O", 0.3464, 0.168, 0.9597], ["O", 0.3485, 0.9693, 0.8626], ["O", 0.6822, 0.364, 0.9622], ["Sc", 0.7841, 0.2871, 0.8214], ["O", 0.4847, 0.1692, 0.6825], ["O", 0.1732, 0.9907, 0.9138], ["Sc", 0.3495, 0.9996, 0.9368], ["O", 0.6546, 0.5312, 0.6838], ["Sc", 0.1528, 0.6692, 0.6582], ["O", 0.0211, 0.1952, 0.9146], ["O", 0.6466, 0.98, 0.9052], ["O", 0.0333, 0.0092, 0.9603], ["O", 0.0108, 0.5124, 0.6313], ["Sc", 0.6639, 0.145, 0.7004], ["Sc", 0.337, 0.0001, 0.6539], ["Ta", 0.9973, 0.3291, 0.9323], ["O", 0.5074, 0.5017, 0.9613], ["O", 0.5488, 0.4707, 0.7932], ["Sc", 0.5025, 0.8433, 0.656], ["O", 0.3281, 0.6502, 0.9615], ["Sc", 0.8495, 0.3473, 0.6474], ["O", 0.0211, 0.6848, 0.9172], ["Sc", 0.3414, 0.5053, 0.9362], ["O", 0.8568, 0.3511, 0.9142], ["O", 0.6422, 0.6693, 0.8591], ["Ta", 0.0032, 0.6119, 0.8374], ["Sc", 0.6148, 0.6822, 0.7624], ["O", 0.4023, 0.2859, 0.7348], ["O", 0.1736, 0.664, 0.858], ["O", 0.1819, 0.9979, 0.6805], ["Sc", 0.9869, 0.5023, 0.7121], ["O", 0.8292, 0.844, 0.6789], ["O", 0.76, 0.1178, 0.8011], ["Sc", 0.3554, 0.6639, 0.8498], ["O", 0.6701, 0.4712, 0.912], ["O", 0.8352, 0.6936, 0.6321], ["Sc", 0.4933, 0.4865, 0.8807], ["O", 0.4467, 0.6055, 0.7358], ["Ta", 0.6598, 0.5805, 0.8231], ["Sc", 0.6738, 0.6871, 0.9419], ["O", 0.0017, 0.7575, 0.8576], ["O", 0.0901, 0.6976, 0.8007], ["O", 0.8549, 0.1867, 0.9612], ["O", 0.6046, 0.1721, 0.7415], ["O", 0.5931, 0.4196, 0.8528], ["O", 0.5042, 0.5006, 0.6319], ["Sc", 0.5228, 0.3381, 0.6534], ["O", 0.3485, 0.4974, 0.8624], ["O", 0.3962, 0.7001, 0.81], ["O", 0.4887, 0.9848, 0.6312]]}, "structure_after_r2scan": {"lattice_angstrom": [[9.567, 5.524, 0.0], [-9.567, 5.524, 0.0], [0.0, 0.0, 47.396]], "sites_fractional": [["Ga", 0.0019, 0.5017, 0.5917], ["Ga", 0.164, 0.8323, 0.5924], ["Ga", 0.0016, 0.9991, 0.5926], ["Ga", 0.1645, 0.3322, 0.5929], ["Ga", 0.331, 0.6645, 0.5931], ["Ga", 0.3342, 0.1669, 0.5926], ["Ga", 0.4976, 0.4985, 0.5916], ["Ga", 0.6632, 0.8308, 0.5905], ["Ga", 0.4978, 0.9984, 0.5923], ["Ga", 0.6662, 0.3339, 0.5915], ["Ga", 0.8328, 0.6679, 0.5933], ["Ga", 0.8342, 0.1685, 0.5902], ["N", 0.1674, 0.668, 0.5788], ["N", 0.3309, 0.9986, 0.5787], ["N", 0.1671, 0.1663, 0.5791], ["N", 0.3325, 0.4999, 0.5786], ["N", 0.4969, 0.8312, 0.5784], ["N", 0.5001, 0.3338, 0.5784], ["N", 0.665, 0.6648, 0.5785], ["N", 0.833, 0.9991, 0.5787], ["N", 0.6644, 0.1657, 0.5785], ["N", 0.8338, 0.5018, 0.5789], ["N", 0.999, 0.8324, 0.5785], ["N", 0.0006, 0.3351, 0.5779], ["Ga", 0.1672, 0.6672, 0.5376], ["Ga", 0.3328, 0.9998, 0.5376], ["Ga", 0.167, 0.1669, 0.5378], ["Ga", 0.3332, 0.5002, 0.5376], ["Ga", 0.499, 0.8328, 0.5374], ["Ga", 0.4999, 0.3334, 0.5373], ["Ga", 0.6667, 0.6661, 0.5374], ["Ga", 0.8338, 0.9999, 0.5373], ["Ga", 0.6659, 0.1664, 0.5373], ["Ga", 0.8337, 0.5008, 0.5376], ["Ga", 0.9999, 0.8331, 0.5376], ["Ga", 0.0009, 0.3342, 0.5371], ["N", 0.0, 0.5, 0.5237], ["N", 0.1667, 0.8333, 0.5237], ["N", 0.0, 0.0, 0.5237], ["N", 0.1667, 0.3333, 0.5237], ["N", 0.3333, 0.6667, 0.5237], ["N", 0.3333, 0.1667, 0.5237], ["N", 0.5, 0.5, 0.5237], ["N", 0.6667, 0.8333, 0.5237], ["N", 0.5, 0.0, 0.5237], ["N", 0.6667, 0.3333, 0.5237], ["N", 0.8333, 0.6667, 0.5237], ["N", 0.8333, 0.1667, 0.5237], ["Ga", 0.0, 0.5, 0.4824], ["Ga", 0.1667, 0.8333, 0.4824], ["Ga", 0.0, 0.0, 0.4824], ["Ga", 0.1667, 0.3333, 0.4824], ["Ga", 0.3333, 0.6667, 0.4824], ["Ga", 0.3333, 0.1667, 0.4824], ["Ga", 0.5, 0.5, 0.4824], ["Ga", 0.6667, 0.8333, 0.4824], ["Ga", 0.5, 0.0, 0.4824], ["Ga", 0.6667, 0.3333, 0.4824], ["Ga", 0.8333, 0.6667, 0.4824], ["Ga", 0.8333, 0.1667, 0.4824], ["N", 0.1667, 0.6667, 0.4689], ["N", 0.3333, 1.0, 0.4689], ["N", 0.1667, 0.1667, 0.4689], ["N", 0.3333, 0.5, 0.4689], ["N", 0.5, 0.8333, 0.4689], ["N", 0.5, 0.3333, 0.4689], ["N", 0.6667, 0.6667, 0.4689], ["N", 0.8333, 1.0, 0.4689], ["N", 0.6667, 0.1667, 0.4689], ["N", 0.8333, 0.5, 0.4689], ["N", 0.0, 0.8333, 0.4689], ["N", 1.0, 0.3333, 0.4689], ["Ga", 0.1667, 0.6667, 0.4276], ["Ga", 0.3333, 1.0, 0.4276], ["Ga", 0.1667, 0.1667, 0.4276], ["Ga", 0.3333, 0.5, 0.4276], ["Ga", 0.5, 0.8333, 0.4276], ["Ga", 0.5, 0.3333, 0.4276], ["Ga", 0.6667, 0.6667, 0.4276], ["Ga", 0.8333, 1.0, 0.4276], ["Ga", 0.6667, 0.1667, 0.4276], ["Ga", 0.8333, 0.5, 0.4276], ["Ga", 0.0, 0.8333, 0.4276], ["Ga", 1.0, 0.3333, 0.4276], ["N", 0.0, 0.5, 0.4141], ["N", 0.1667, 0.8333, 0.4141], ["N", 0.0, 0.0, 0.4141], ["N", 0.1667, 0.3333, 0.4141], ["N", 0.3333, 0.6667, 0.4141], ["N", 0.3333, 0.1667, 0.4141], ["N", 0.5, 0.5, 0.4141], ["N", 0.6667, 0.8333, 0.4141], ["N", 0.5, 0.0, 0.4141], ["N", 0.6667, 0.3333, 0.4141], ["N", 0.8333, 0.6667, 0.4141], ["N", 0.8333, 0.1667, 0.4141], ["Ga", 0.0, 0.5, 0.3728], ["Ga", 0.1667, 0.8333, 0.3728], ["Ga", 0.0, 0.0, 0.3728], ["Ga", 0.1667, 0.3333, 0.3728], ["Ga", 0.3333, 0.6667, 0.3728], ["Ga", 0.3333, 0.1667, 0.3728], ["Ga", 0.5, 0.5, 0.3728], ["Ga", 0.6667, 0.8333, 0.3728], ["Ga", 0.5, 0.0, 0.3728], ["Ga", 0.6667, 0.3333, 0.3728], ["Ga", 0.8333, 0.6667, 0.3728], ["Ga", 0.8333, 0.1667, 0.3728], ["N", 0.1667, 0.6667, 0.3593], ["N", 0.3333, 1.0, 0.3593], ["N", 0.1667, 0.1667, 0.3593], ["N", 0.3333, 0.5, 0.3593], ["N", 0.5, 0.8333, 0.3593], ["N", 0.5, 0.3333, 0.3593], ["N", 0.6667, 0.6667, 0.3593], ["N", 0.8333, 1.0, 0.3593], ["N", 0.6667, 0.1667, 0.3593], ["N", 0.8333, 0.5, 0.3593], ["N", 0.0, 0.8333, 0.3593], ["N", 1.0, 0.3333, 0.3593], ["H", 0.3333, 1.0, 0.3378], ["H", 0.1667, 0.1667, 0.3378], ["H", 0.3333, 0.5, 0.3378], ["H", 0.5, 0.8333, 0.3378], ["H", 0.6667, 0.6667, 0.3378], ["H", 0.6667, 0.1667, 0.3378], ["H", 0.8333, 0.5, 0.3378], ["H", 0.0, 0.8333, 0.3378], ["H", 1.0, 0.3333, 0.3378], ["Ga", 0.0019, 0.5007, 1.0], ["Ga", 0.168, 0.8338, 0.9999], ["Ga", 0.0029, 0.0016, 0.9984], ["Ga", 0.1677, 0.3334, 0.9992], ["Ga", 0.3347, 0.6668, 0.9996], ["Ga", 0.3331, 0.1656, 0.9995], ["Ga", 0.4998, 0.4982, 0.0007], ["Ga", 0.667, 0.8355, 0.0017], ["Ga", 0.4996, 0.0008, 0.0008], ["Ga", 0.6695, 0.3351, 0.0002], ["Ga", 0.8355, 0.6673, 0.0003], ["Ga", 0.8388, 0.1717, 0.0004], ["N", 0.1678, 0.6671, 0.0134], ["N", 0.3335, 0.0009, 0.0136], ["N", 0.1682, 0.1678, 0.013], ["N", 0.3338, 0.4992, 0.0134], ["N", 0.4991, 0.8336, 0.014], ["N", 0.5, 0.3317, 0.0134], ["N", 0.6676, 0.6669, 0.0133], ["N", 0.8372, 0.0029, 0.0131], ["N", 0.6695, 0.1681, 0.0134], ["N", 0.8363, 0.502, 0.0137], ["N", 0.0012, 0.8346, 0.0131], ["N", 0.0039, 0.336, 0.0135], ["Ga", 0.1669, 0.6668, 0.0545], ["Ga", 0.3332, 0.0003, 0.0548], ["Ga", 0.167, 0.1669, 0.0543], ["Ga", 0.333, 0.4997, 0.0545], ["Ga", 0.4993, 0.8331, 0.055], ["Ga", 0.4997, 0.3327, 0.0546], ["Ga", 0.6669, 0.6665, 0.0548], ["Ga", 0.8347, 0.0009, 0.0545], ["Ga", 0.6672, 0.167, 0.0547], ["Ga", 0.834, 0.5004, 0.0548], ["Ga", 0.0004, 0.8339, 0.0544], ["Ga", 0.001, 0.334, 0.0547], ["N", 0.0, 0.5, 0.0683], ["N", 0.1667, 0.8333, 0.0683], ["N", 0.0, 0.0, 0.0683], ["N", 0.1667, 0.3333, 0.0683], ["N", 0.3333, 0.6667, 0.0683], ["N", 0.3333, 0.1667, 0.0683], ["N", 0.5, 0.5, 0.0683], ["N", 0.6667, 0.8333, 0.0683], ["N", 0.5, 0.0, 0.0683], ["N", 0.6667, 0.3333, 0.0683], ["N", 0.8333, 0.6667, 0.0683], ["N", 0.8333, 0.1667, 0.0683], ["Ga", 0.0, 0.5, 0.1096], ["Ga", 0.1667, 0.8333, 0.1096], ["Ga", 0.0, 0.0, 0.1096], ["Ga", 0.1667, 0.3333, 0.1096], ["Ga", 0.3333, 0.6667, 0.1096], ["Ga", 0.3333, 0.1667, 0.1096], ["Ga", 0.5, 0.5, 0.1096], ["Ga", 0.6667, 0.8333, 0.1096], ["Ga", 0.5, 0.0, 0.1096], ["Ga", 0.6667, 0.3333, 0.1096], ["Ga", 0.8333, 0.6667, 0.1096], ["Ga", 0.8333, 0.1667, 0.1096], ["N", 0.1667, 0.6667, 0.1231], ["N", 0.3333, 1.0, 0.1231], ["N", 0.1667, 0.1667, 0.1231], ["N", 0.3333, 0.5, 0.1231], ["N", 0.5, 0.8333, 0.1231], ["N", 0.5, 0.3333, 0.1231], ["N", 0.6667, 0.6667, 0.1231], ["N", 0.8333, 1.0, 0.1231], ["N", 0.6667, 0.1667, 0.1231], ["N", 0.8333, 0.5, 0.1231], ["N", 0.0, 0.8333, 0.1231], ["N", 1.0, 0.3333, 0.1231], ["Ga", 0.1667, 0.6667, 0.1644], ["Ga", 0.3333, 1.0, 0.1644], ["Ga", 0.1667, 0.1667, 0.1644], ["Ga", 0.3333, 0.5, 0.1644], ["Ga", 0.5, 0.8333, 0.1644], ["Ga", 0.5, 0.3333, 0.1644], ["Ga", 0.6667, 0.6667, 0.1644], ["Ga", 0.8333, 1.0, 0.1644], ["Ga", 0.6667, 0.1667, 0.1644], ["Ga", 0.8333, 0.5, 0.1644], ["Ga", 0.0, 0.8333, 0.1644], ["Ga", 1.0, 0.3333, 0.1644], ["N", 0.0, 0.5, 0.1779], ["N", 0.1667, 0.8333, 0.1779], ["N", 0.0, 0.0, 0.1779], ["N", 0.1667, 0.3333, 0.1779], ["N", 0.3333, 0.6667, 0.1779], ["N", 0.3333, 0.1667, 0.1779], ["N", 0.5, 0.5, 0.1779], ["N", 0.6667, 0.8333, 0.1779], ["N", 0.5, 0.0, 0.1779], ["N", 0.6667, 0.3333, 0.1779], ["N", 0.8333, 0.6667, 0.1779], ["N", 0.8333, 0.1667, 0.1779], ["Ga", 0.0, 0.5, 0.2192], ["Ga", 0.1667, 0.8333, 0.2192], ["Ga", 0.0, 0.0, 0.2192], ["Ga", 0.1667, 0.3333, 0.2192], ["Ga", 0.3333, 0.6667, 0.2192], ["Ga", 0.3333, 0.1667, 0.2192], ["Ga", 0.5, 0.5, 0.2192], ["Ga", 0.6667, 0.8333, 0.2192], ["Ga", 0.5, 0.0, 0.2192], ["Ga", 0.6667, 0.3333, 0.2192], ["Ga", 0.8333, 0.6667, 0.2192], ["Ga", 0.8333, 0.1667, 0.2192], ["N", 0.1667, 0.6667, 0.2327], ["N", 0.3333, 1.0, 0.2327], ["N", 0.1667, 0.1667, 0.2327], ["N", 0.3333, 0.5, 0.2327], ["N", 0.5, 0.8333, 0.2327], ["N", 0.5, 0.3333, 0.2327], ["N", 0.6667, 0.6667, 0.2327], ["N", 0.8333, 1.0, 0.2327], ["N", 0.6667, 0.1667, 0.2327], ["N", 0.8333, 0.5, 0.2327], ["N", 0.0, 0.8333, 0.2327], ["N", 1.0, 0.3333, 0.2327], ["H", 0.3333, 1.0, 0.2542], ["H", 0.1667, 0.1667, 0.2542], ["H", 0.3333, 0.5, 0.2542], ["H", 0.5, 0.8333, 0.2542], ["H", 0.6667, 0.6667, 0.2542], ["H", 0.6667, 0.1667, 0.2542], ["H", 0.8333, 0.5, 0.2542], ["H", 0.0, 0.8333, 0.2542], ["H", 1.0, 0.3333, 0.2542], ["O", 0.1528, 0.8291, 0.6323], ["Sc", 0.6632, 0.6662, 0.6544], ["O", 0.844, 0.4363, 0.8574], ["O", 0.8323, 0.67, 0.9604], ["O", 0.2937, 0.761, 0.7468], ["O", 0.9536, 0.4278, 0.812], ["O", 0.3495, 0.3383, 0.916], ["O", 0.676, 0.3396, 0.631], ["O", 0.6384, 0.5104, 0.7405], ["O", 0.1625, 0.5435, 0.6912], ["O", 0.4345, 0.9367, 0.7922], ["O", 0.8026, 0.8101, 0.9138], ["O", 0.812, 0.5816, 0.814], ["Sc", 0.1634, 0.1599, 0.9323], ["O", 0.6582, 0.731, 0.8053], ["Sc", 0.984, 0.8385, 0.9339], ["O", 0.5983, 0.8603, 0.7647], ["O", 0.6564, 0.8312, 0.6302], ["Sc", 0.8262, 0.0015, 0.6474], ["O", 0.9809, 0.6629, 0.6816], ["O", 0.1608, 0.3272, 0.9596], ["Sc", 0.1768, 0.6721, 0.9368], ["O", 0.7857, 0.0961, 0.7272], ["O", 0.5009, 0.1426, 0.9086], ["Sc", 0.9094, 0.5149, 0.7762], ["Sc", 0.4824, 0.9437, 0.7509], ["Sc", 0.3062, 0.1626, 0.7001], ["Ta", 0.4991, 0.0028, 0.8791], ["O", 0.3221, 0.8198, 0.6753], ["O", 0.6321, 0.1571, 0.8582], ["O", 0.8166, 0.3281, 0.6893], ["Sc", 0.5066, 0.3255, 0.9386], ["Sc", 0.5837, 0.8865, 0.8056], ["O", 0.5178, 0.8512, 0.8592], ["Sc", 0.7841, 0.2005, 0.7615], ["O", 0.6919, 0.0062, 0.6748], ["O", 0.5201, 0.8943, 0.7123], ["Sc", 0.8095, 0.6514, 0.7128], ["O", 0.9436, 0.3868, 0.7499], ["Sc", 0.9953, 0.8395, 0.658], ["O", 0.3544, 0.3414, 0.6801], ["Sc", 0.6789, 0.3394, 0.8807], ["O", 0.6639, 0.8412, 0.9627], ["Sc", 0.1544, 0.8246, 0.8813], ["O", 0.921, 0.6014, 0.7376], ["O", 0.9872, 0.9871, 0.6313], ["Sc", 0.5533, 0.3324, 0.7614], ["Sc", 0.3168, 0.4791, 0.6535], ["O", 0.1767, 0.8336, 0.961], ["Sc", 0.2687, 0.7477, 0.7885], ["O", 0.7579, 0.7761, 0.7344], ["Sc", 0.6701, 0.0103, 0.9446], ["O", 0.5031, 0.0048, 0.9618], ["O", 0.4823, 0.6593, 0.6782], ["Sc", 0.7129, 0.9053, 0.7127], ["O", 0.1565, 0.4905, 0.9184], ["O", 0.1742, 0.3449, 0.6307], ["O", 0.315, 0.8375, 0.9106], ["O", 0.5128, 0.6398, 0.9117], ["Sc", 0.652, 0.8039, 0.8867], ["O", 0.8406, 0.1752, 0.6293], ["O", 0.9971, 0.4938, 0.9604], ["O", 0.3666, 0.1706, 0.6308], ["Sc", 0.3493, 0.6932, 0.7116], ["Sc", 0.8377, 0.5033, 0.9363], ["O", 0.7172, 0.3332, 0.7842], ["Sc", 0.4803, 0.4734, 0.7122], ["O", 0.3253, 0.6566, 0.6326], ["O", 0.3368, 0.162, 0.9596], ["O", 0.3339, 0.9603, 0.8618], ["O", 0.6745, 0.3593, 0.962], ["Sc", 0.7668, 0.2747, 0.8219], ["O", 0.4736, 0.1603, 0.6821], ["O", 0.1619, 0.9845, 0.9133], ["Sc", 0.3397, 0.9943, 0.9368], ["O", 0.6454, 0.5221, 0.6836], ["Sc", 0.1419, 0.6604, 0.6583], ["O", 0.0135, 0.1924, 0.9139], ["O", 0.6304, 0.9677, 0.9052], ["O", 0.0243, 0.0042, 0.9599], ["O", 0.0031, 0.5037, 0.631], ["Sc", 0.6517, 0.1349, 0.7011], ["Sc", 0.3286, 0.9925, 0.6538], ["Ta", 0.9905, 0.3251, 0.9323], ["O", 0.4987, 0.4962, 0.9611], ["O", 0.5336, 0.4585, 0.7931], ["Sc", 0.4928, 0.8345, 0.6559], ["O", 0.3209, 0.6476, 0.9611], ["Sc", 0.8414, 0.3395, 0.6476], ["O", 0.0114, 0.6796, 0.9166], ["Sc", 0.3323, 0.5004, 0.9364], ["O", 0.8493, 0.3457, 0.9141], ["O", 0.6241, 0.6585, 0.8589], ["Ta", 0.988, 0.5995, 0.8373], ["Sc", 0.6026, 0.6714, 0.7629], ["O", 0.3928, 0.2772, 0.7344], ["O", 0.1589, 0.6529, 0.8575], ["O", 0.1726, 0.9903, 0.6797], ["Sc", 0.9761, 0.489, 0.7123], ["O", 0.8198, 0.8377, 0.6784], ["O", 0.7407, 0.1048, 0.8013], ["Sc", 0.3406, 0.651, 0.8502], ["O", 0.6592, 0.4627, 0.9119], ["O", 0.826, 0.6865, 0.6316], ["Sc", 0.4776, 0.4741, 0.881], ["O", 0.4374, 0.5974, 0.7352], ["Ta", 0.6428, 0.5668, 0.8235], ["Sc", 0.6637, 0.6814, 0.9419], ["O", 0.9893, 0.7494, 0.8564], ["O", 0.0726, 0.683, 0.8003], ["O", 0.8474, 0.1821, 0.9608], ["O", 0.5903, 0.1591, 0.7417], ["O", 0.578, 0.4076, 0.8532], ["O", 0.4971, 0.4943, 0.6317], ["Sc", 0.5151, 0.3304, 0.6537], ["O", 0.3339, 0.4838, 0.862], ["O", 0.3807, 0.6874, 0.8103], ["O", 0.4786, 0.9753, 0.6306]]}, "definitions": "The barrier for holes is the channel's valence edge less the insulator's, and that for electrons is the insulator's conduction edge less the channel's. By our own rule, the glass's valence edge passes over one filled level for every 20 anions, which in oxides usually puts it 0.2 to 0.7 eV under the highest, and with nitrogen can put it further. Its conduction edge passes over up to as many empty levels that are spread over fewer than ten atoms.", "run_times": ["r²SCAN and HSE06 on the channel's crystal (4 atoms): 11 s on 16 vCPUs (Intel Xeon).", "melt, quench and vibrations of the glass with PET-MAD, 6 runs (104 atoms): 927 to 2,133 s each on 4 vCPUs (AMD EPYC, Intel Xeon).", "r²SCAN relaxation of the glass in the DFT code, 6 runs (104 atoms): 109 to 692 s each on 16 vCPUs (AMD EPYC, Intel Xeon).", "levels of the glass in the DFT code, once with HSE06 and twice with dielectric-dependent PBE0, 6 runs (104 atoms): 247 to 506 s each on 16 vCPUs (AMD EPYC, Intel Xeon).", "melt and quench of the insulator on the channel with PET-MAD, 10 runs (286 atoms): 874 to 1,644 s each on 16 vCPUs (AMD EPYC, Intel Xeon).", "r²SCAN relaxation of the stack in the DFT code, 10 runs (376 atoms): 306 to 692 s each on 16 vCPUs (AMD EPYC, Intel Xeon)."]}